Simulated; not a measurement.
{"formula": "Sc3PtGa3Ge2", "space_group": "P-62m", "property": "optical response and colour of a metal", "method": {"name": "r²SCAN", "program": "dft", "known_error": "In our tests on 21 metals, its reflectance near 633 nm missed the measured one by 4 percentage points in the median, but by 19 to 28 in copper, TiN and AuAl₂, and in an earlier test by 38 in VN."}, "notes": ["The spectrum is that of independent particles, without local fields or spin–orbit coupling. The free electrons' damping isn't calculated, but taken as 0.1 eV. The transitions between bands are smeared by 0.1 eV, and their lifetimes, which would smooth peaks and dips, are left out.", "A reflectance is a flat surface's at normal incidence, and the colour is that of its mirror reflection in daylight. They and ε are means over polarisations. The film is free-standing and has that mean ε, and the sunlight is AM1.5G. The sphere is far smaller than the wavelength, and a value for a range is a mean over photon energy.", "The lowest plasmon is taken as the first energy at which ε₁ rises through zero with an ε₂ under 2, or under 5 if that zero is sharp. The strongest peak of energy loss can lie far higher. Over 8 eV ε₁ often grazes zero, so the plasmon can be many eV wide, and another zero could have counted. Its energy hasn't been tested against measurement."], "structure": {"cell": {"a": 6.694, "c": 4.045}, "sites": [["Sc", "3f", 0.4154, 0, 0], ["Pt", "1a", 0, 0, 0], ["Ga", "3g", 0.7568, 0, 0.5], ["Ge", "2d", "1/3", "2/3", 0.5]], "relaxed_in": "r²SCAN", "starting_structure": "a calculated one from the Alexandria database"}, "values": {"unscreened_plasma_energy_of_free_electrons_eV": 3.19, "least_unscreened_plasma_energy_over_polarisations_eV": 2.84, "polarisation_of_plasmon_and_onset": "across c", "lowest_plasmon_eV": 15.64, "interband_onset_eV": null, "reflectance_percent": {"450 nm": 55, "550 nm": 53, "633 nm": 51, "650 nm": 50}, "permittivity_at_633_nm": {"ε1": 13, "ε2": 23}, "interband_ε2": {"0.5 eV": 29, "0.75 eV": 16, "1 eV": 17, "1.25 eV": 21, "1.5 eV": 21, "2 eV": 23, "3 eV": 19, "5 eV": 9.9}, "colour_CIELAB": {"L*": 77, "a*": -1, "b*": -2, "C*": 2}, "sunlight_absorbed_by_an_opaque_piece_percent": 48, "daylight_through_a_10_nm_film_percent": 18, "width_of_hyperbolic_range_eV": 0.0, "absorption_of_a_small_sphere_in_water_um2_per_um3": {"400 to 700 nm": 9.8, "700 to 1350 nm": 4.2}, "mean_interband_ε2_from_800_to_2500_nm": 19}, "ground_state": {"method": "r²SCAN", "program": "dft", "energy_above_hull_meV_per_atom": 0, "magnetic_order": "none"}, "notes_on_the_results": {"notes": ["The free electrons' plasma energy is 3.19 eV (3.4 across c and 2.8 along c). The plasmon is given for light polarised across c, where the crystal conducts best. That polarisation's ε₁ first rises through zero at 0.82 eV, but with an ε₂ of 17 that is too damped to count as a plasmon. The lowest zero that is sharp, or has little loss, is the plasmon at 15.64 eV.", "Up to 8 eV, the mean ε₂ of the transitions between bands has a local peak of 25 at 2.7 eV. For light polarised across c, the ε₂ of the transitions between bands is already over 1 at 0.3 eV, the lowest energy that is looked at, so no onset is given. A clear window, in which it stays under 1 just above the plasmon, is looked for only where the plasmon lies under 5 eV.", "The absorption of a small sphere of it in water has no strong, clear peak between 0.5 and 5 eV, but rises to 53 μm² per μm³ by 5 eV. The sphere's plasmon needs ε₁ near −3.5 and a small ε₂.", "From 3.54 eV to 3.90 eV, ε₁ is negative for one polarisation and positive for another, and that is the widest of several such stretches. But to count as hyperbolic it has to be larger in size than ε₂ in both, and no such range is 0.05 eV wide. Within that stretch it comes nearest at 3.62 eV, where ε is −2.6 + 22i across c and 1.9 + 16i along c."]}, "run_times": {"this_property": ["r²SCAN single point with independent-particle optics (9 atoms, 539 k-points, 67 empty bands): 27 min on 4 vCPUs (AMD EPYC)."]}}